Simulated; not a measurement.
{"material": "amorphous SiO₂/largely crystalline HfO₂ with an oxide layer of 50% Cs and 50% Sc", "family": "dipole layers between amorphous silica and largely crystalline hafnia", "design": {"dopant": "Cs", "codopant": "Sc", "share": 50}, "added_cations_1e14_per_cm2": {"Cs": 3.63, "Sc": 3.63}, "method": "Learned potentials made this structure. NEP89 quenched the two films, and PET-MAD relaxed them, and then, with every mass set to 25 u, melted the middle of the stack at 5000 K, held it at 3200 K for 4.5 ps, cooled it to 1400 K in 9 ps and then to 100 K, and relaxed it. r²SCAN at 500 eV (PAW, Γ point, dipole correction) then relaxed it for up to 12 steps, towards 0.12 eV/Å. Atoms tagged 0 stayed where the potentials put them, and those tagged 2 moved as one body. The undoped stacks' and crystalline oxides' values were calculated beforehand in the DFT code, with the same PAW files. A threshold shift is the vacuum step of a blank, which is the same stack with a layer of HfO₂, less this stack's.", "check_against_measurements": "This method missed its check: for six elements, differences between mean shifts were 0.32 V off, where 0.25 was allowed and predicting no change gives 0.44. That supports a large change's direction, and not its size. The other quantities are unchecked. No measured shift was compared for Cs. Measured with Sc alone, in other stacks: −0.05 V for a whole film of its oxide, with fixed charge taken out (Adachi et al., ECS Transactions 11(4), 157, 2007).", "limits": "There is no silicon channel, gate metal or fixed charge, and the layer was put at the interface by hand. The potentials have no explicit long-range electrostatics. PET-MAD's energies favour large dipoles more than r²SCAN's do, so it probably exaggerates differences between layers. The slab's free faces can set its gap. The melt's height is fixed by an assumed volume for each oxide, which the added thickness mostly repeats.", "note": "This is one small glass. Its step scatters from glass to glass by 0.6 to 1.2 V, depending on the layer, so only the mean of many is a prediction. A state's shares are as the DFT code divides it among the atoms, and another division would give other shares.", "zero_of_the_shifts": "The blank only adds HfO₂ to HfO₂, which should shift nothing, yet its vacuum step lies 0.26 ± 0.05 V from that of the stack with no layer, for an unknown cause. So the zero of these shifts is unsure by about that much, and those from the blank were mostly more negative than the measured ones.", "threshold_shift_of_all_cells_V": {"mean": -1.004, "standard_error": 0.094, "cells": 127, "mean_from_the_stack_with_no_layer": -0.738}, "r2SCAN": {"vacuum_step_hafnia_less_silica_eV": 0.295, "slab_gap_eV": 3.216, "highest_filled_state_shares": {"O": 0.95, "Si": 0.01, "Hf": 0.03, "Sc": 0.01, "Cs": 0.0}, "lowest_empty_state_shares": {"O": 0.7, "Si": 0.27, "Hf": 0.0, "Sc": 0.0, "Cs": 0.03}, "threshold_shift_V": -1.571, "largest_force_left_eV_per_angstrom": 0.13, "dopants": {"Cs": {"effective_coordination_number": 5.88, "oxygen_bond_angstrom": 3.094, "share_of_its_oxygens_on_Si": 0.71, "share_of_its_oxygens_on_Hf": 0.33}, "Sc": {"effective_coordination_number": 4.95, "oxygen_bond_angstrom": 2.081, "share_of_its_oxygens_on_Si": 0.33, "share_of_its_oxygens_on_Hf": 0.72}}, "Si_O_Si_bridges": 44, "oxygens_on_one_Si": 8, "O_O_bonds": 0}, "structure_from_the_learned_potentials": {"cell_angstrom": [10.5, 10.5, 30.0], "elements": "O O O O O O Si O Si Si Si O O O O O Si Si Si O O O O O O Si Si Si O O O Si O O O O Si O O O O Si O O O O Si Si O O Si Si O O Si O O O O O Si Si Si Si O O O Si O O O Si O O Hf O O Hf Hf Hf O O O Hf O O O O Hf O O O Hf O O Hf O O O O Hf O Hf O O Hf O O O O O O Hf Hf Hf O Hf Hf O O O Hf Hf O Hf O O O Hf O Hf O O O O O O O O Hf Hf O O Hf Sc Sc Sc Cs O O Cs O Cs O Sc O O Cs O O", "tags": "0100011001001011101011011001110111101000011011110111000011000001101010102222111211211221221221212221112212222111221111111222111212112121212222111111111111111111", "positions_angstrom": [[2.609, 7.785, 8.441], [5.461, 4.869, 12.716], [5.663, 5.964, 8.658], [4.306, 8.141, 6.493], [8.296, 1.01, 6.329], [5.092, 8.069, 13.647], [10.171, 5.858, 13.305], [8.242, 5.737, 7.653], [5.286, 4.387, 8.592], [8.615, 5.411, 10.752], [10.488, 8.053, 6.607], [6.395, 3.799, 7.582], [1.745, 5.311, 18.997], [2.153, 3.563, 5.873], [5.168, 3.855, 10.094], [1.422, 9.993, 9.303], [2.113, 4.64, 12.03], [8.825, 5.439, 6.166], [1.291, 8.342, 9.217], [3.838, 4.085, 7.93], [5.383, 0.461, 10.809], [2.69, 6.152, 11.899], [0.274, 1.742, 6.163], [7.496, 4.291, 11.05], [7.806, 0.923, 11.656], [6.728, 1.001, 6.66], [0.624, 3.317, 6.407], [3.674, 8.773, 13.976], [7.909, 6.627, 9.895], [9.845, 10.159, 10.812], [6.477, 1.127, 8.288], [6.062, 10.486, 9.434], [0.66, 4.631, 12.736], [7.405, 9.654, 9.796], [5.867, 2.537, 12.199], [6.797, 8.0, 7.677], [0.567, 3.62, 9.639], [1.538, 8.068, 6.089], [9.853, 0.628, 8.357], [2.889, 5.972, 6.418], [6.051, 10.086, 6.236], [1.802, 7.482, 12.136], [0.547, 2.015, 10.074], [4.785, 4.361, 5.513], [6.062, 0.335, 13.579], [1.878, 4.108, 10.472], [6.25, 1.01, 12.141], [0.168, 0.483, 9.713], [9.567, 6.902, 5.869], [9.797, 4.547, 10.003], [8.261, 9.908, 11.202], [4.488, 4.221, 13.93], [9.976, 4.324, 5.837], [4.895, 9.647, 8.557], [7.15, 6.618, 8.47], [6.222, 2.207, 5.676], [0.631, 7.213, 13.208], [1.119, 7.798, 10.686], [7.487, 4.775, 5.404], [0.604, 3.731, 7.961], [3.409, 4.463, 6.396], [5.507, 8.925, 7.239], [6.265, 3.812, 5.962], [5.996, 3.96, 11.508], [2.688, 8.726, 12.636], [0.049, 7.833, 8.259], [9.614, 5.519, 14.704], [2.859, 7.511, 6.857], [4.856, 2.858, 14.715], [9.984, 9.557, 6.258], [7.981, 8.917, 12.378], [9.77, 0.587, 6.75], [8.79, 3.602, 22.582], [1.797, 8.853, 22.589], [7.04, 10.266, 23.068], [3.54, 1.207, 24.596], [10.436, 4.955, 20.964], [3.746, 0.813, 18.985], [8.93, 8.908, 20.377], [5.292, 2.354, 24.17], [3.064, 7.922, 15.242], [3.21, 2.551, 19.817], [3.545, 8.898, 24.547], [9.597, 8.708, 16.817], [0.245, 2.516, 20.112], [1.793, 6.131, 22.78], [7.043, 6.457, 24.592], [0.302, 7.822, 19.985], [7.042, 5.016, 23.066], [1.792, 3.603, 22.585], [6.555, 6.333, 17.121], [5.295, 3.6, 22.583], [3.541, 10.266, 23.071], [5.74, 8.964, 15.911], [8.792, 8.851, 22.586], [4.985, 7.127, 16.044], [0.043, 6.457, 24.594], [5.29, 0.879, 22.782], [7.042, 1.208, 24.592], [3.719, 7.185, 17.589], [6.984, 5.773, 18.958], [5.63, 6.986, 19.863], [8.791, 2.354, 24.167], [3.543, 3.649, 24.541], [3.264, 7.706, 20.439], [1.794, 7.602, 24.172], [1.792, 0.881, 22.781], [0.041, 1.209, 24.594], [3.544, 6.455, 24.592], [8.562, 8.918, 15.236], [0.739, 9.636, 16.337], [3.599, 4.835, 20.985], [0.042, 10.268, 23.07], [3.542, 5.016, 23.066], [10.29, 6.07, 19.148], [9.101, 6.085, 12.093], [5.098, 3.46, 20.416], [3.643, 6.126, 19.258], [6.966, 4.437, 20.778], [5.263, 9.822, 18.811], [3.645, 0.85, 17.006], [5.293, 7.603, 24.168], [1.792, 2.354, 24.17], [0.041, 8.899, 24.545], [5.163, 8.78, 20.486], [3.589, 10.218, 20.939], [2.271, 9.868, 18.687], [8.792, 0.878, 22.779], [1.759, 9.113, 20.438], [5.29, 8.851, 22.583], [6.989, 0.544, 18.527], [8.612, 9.596, 18.442], [5.293, 6.128, 22.777], [5.565, 1.718, 19.548], [7.04, 8.9, 24.542], [8.156, 1.811, 19.464], [7.042, 3.65, 24.544], [7.064, 9.713, 20.84], [0.039, 3.65, 24.541], [0.042, 5.018, 23.067], [8.793, 7.603, 24.171], [8.793, 6.13, 22.78], [0.01, 10.098, 20.982], [8.996, 3.306, 20.371], [5.027, 0.991, 15.456], [2.663, 9.497, 16.589], [1.682, 3.727, 20.475], [1.638, 4.789, 16.002], [5.125, 4.668, 18.824], [3.492, 10.274, 14.611], [0.312, 0.179, 13.708], [4.43, 5.416, 15.008], [7.659, 3.838, 15.762], [6.599, 1.178, 16.759], [6.874, 9.004, 14.162], [10.169, 6.906, 17.355], [8.8, 4.634, 18.781], [3.067, 1.002, 7.373], [8.403, 7.053, 19.77], [3.11, 3.855, 13.031]]}, "structure_after_r2SCAN": {"cell_angstrom": [10.5, 10.5, 30.0], "elements": "O O O O O O Si O Si Si Si O O O O O Si Si Si O O O O O O Si Si Si O O O Si O O O O Si O O O O Si O O O O Si Si O O Si Si O O Si O O O O O Si Si Si Si O O O Si O O O Si O O Hf O O Hf Hf Hf O O O Hf O O O O Hf O O O Hf O O Hf O O O O Hf O Hf O O Hf O O O O O O Hf Hf Hf O Hf Hf O O O Hf Hf O Hf O O O Hf O Hf O O O O O O O O Hf Hf O O Hf Sc Sc Sc Cs O O Cs O Cs O Sc O O Cs O O", "tags": "0100011001001011101011011001110111101000011011110111000011000001101010102222111211211221221221212221112212222111221111111222111212112121212222111111111111111111", "positions_angstrom": [[2.609, 7.785, 8.441], [5.506, 4.905, 12.706], [5.663, 5.964, 8.658], [4.306, 8.141, 6.493], [8.296, 1.01, 6.329], [4.863, 8.193, 13.472], [10.182, 5.729, 13.315], [8.242, 5.737, 7.653], [5.286, 4.387, 8.592], [8.584, 5.426, 10.76], [10.488, 8.053, 6.607], [6.395, 3.799, 7.582], [1.402, 5.602, 18.798], [2.153, 3.563, 5.873], [5.107, 3.882, 10.102], [1.39, 9.98, 9.351], [2.108, 4.681, 11.912], [8.825, 5.439, 6.166], [1.28, 8.327, 9.208], [3.838, 4.085, 7.93], [5.492, 0.357, 10.818], [2.638, 6.207, 11.839], [0.274, 1.742, 6.163], [7.453, 4.292, 10.937], [7.865, 0.92, 11.664], [6.728, 1.001, 6.66], [0.624, 3.317, 6.407], [3.471, 8.959, 13.799], [7.911, 6.653, 9.903], [9.848, 10.126, 10.856], [6.477, 1.127, 8.288], [6.126, 10.431, 9.387], [0.667, 4.566, 12.614], [7.501, 9.664, 9.728], [5.849, 2.528, 12.095], [6.797, 8.0, 7.677], [0.493, 3.634, 9.608], [1.538, 8.068, 6.089], [9.853, 0.628, 8.357], [2.889, 5.972, 6.418], [6.051, 10.086, 6.236], [1.673, 7.493, 12.093], [0.424, 2.03, 10.117], [4.785, 4.361, 5.513], [6.046, 0.417, 13.565], [1.86, 4.114, 10.366], [6.311, 1.022, 12.125], [0.117, 0.461, 9.724], [9.567, 6.902, 5.869], [9.77, 4.594, 9.989], [8.259, 9.882, 11.197], [4.414, 4.312, 13.844], [9.976, 4.324, 5.837], [4.895, 9.647, 8.557], [7.15, 6.618, 8.47], [6.222, 2.207, 5.676], [0.562, 7.124, 13.191], [0.982, 7.713, 10.635], [7.487, 4.775, 5.404], [0.604, 3.731, 7.961], [3.409, 4.463, 6.396], [5.507, 8.925, 7.239], [6.265, 3.812, 5.962], [5.99, 3.986, 11.491], [2.472, 8.834, 12.47], [0.049, 7.833, 8.259], [9.745, 5.228, 14.711], [2.859, 7.511, 6.857], [4.783, 2.97, 14.638], [9.984, 9.557, 6.258], [7.809, 8.877, 12.299], [9.77, 0.587, 6.75], [8.41, 3.907, 22.389], [1.417, 9.158, 22.396], [6.661, 10.571, 22.874], [3.161, 1.512, 24.403], [10.081, 5.266, 20.768], [3.394, 1.094, 18.787], [8.591, 9.169, 20.224], [4.912, 2.659, 23.977], [2.81, 8.147, 15.052], [2.839, 2.856, 19.563], [3.166, 9.203, 24.354], [9.384, 9.093, 16.698], [-0.125, 2.839, 19.859], [1.414, 6.436, 22.586], [6.663, 6.762, 24.398], [-0.049, 8.101, 19.833], [6.662, 5.321, 22.873], [1.413, 3.908, 22.392], [6.233, 6.534, 16.931], [4.915, 3.905, 22.39], [3.162, 10.571, 22.878], [5.421, 9.146, 15.751], [8.412, 9.156, 22.392], [4.662, 7.304, 15.887], [-0.336, 6.762, 24.401], [4.911, 1.184, 22.589], [6.663, 1.513, 24.399], [3.407, 7.489, 17.418], [6.63, 6.063, 18.804], [5.272, 7.283, 19.684], [8.411, 2.659, 23.974], [3.164, 3.954, 24.348], [2.899, 8.007, 20.255], [1.415, 7.907, 23.978], [1.413, 1.186, 22.588], [-0.338, 1.514, 24.401], [3.164, 6.76, 24.399], [8.313, 9.119, 15.149], [0.522, 9.975, 16.09], [3.228, 5.126, 20.79], [-0.338, 10.572, 22.877], [3.163, 5.321, 22.872], [9.952, 6.37, 18.933], [9.017, 5.964, 12.179], [4.73, 3.748, 20.226], [3.287, 6.424, 19.093], [6.587, 4.748, 20.583], [4.887, 10.094, 18.629], [3.355, 1.065, 16.789], [4.913, 7.908, 23.974], [1.413, 2.658, 23.976], [-0.338, 9.204, 24.352], [4.782, 9.07, 20.305], [3.21, 10.534, 20.738], [1.921, 10.132, 18.482], [8.412, 1.183, 22.586], [1.393, 9.416, 20.255], [4.911, 9.156, 22.39], [6.671, 0.78, 18.482], [8.339, 9.918, 18.317], [4.913, 6.433, 22.584], [5.184, 1.995, 19.382], [6.66, 9.204, 24.349], [7.757, 2.155, 19.332], [6.663, 3.955, 24.35], [6.7, 10.021, 20.615], [-0.34, 3.955, 24.348], [-0.338, 5.323, 22.874], [8.413, 7.908, 23.977], [8.413, 6.435, 22.587], [-0.35, 10.398, 20.788], [8.642, 3.637, 20.199], [4.885, 1.057, 15.363], [2.411, 9.69, 16.438], [1.32, 4.024, 20.284], [1.635, 4.285, 16.11], [4.748, 4.96, 18.639], [3.324, 10.488, 14.334], [0.37, 0.845, 13.593], [4.158, 5.538, 14.845], [7.5, 3.982, 15.798], [6.39, 1.321, 16.663], [6.678, 9.038, 14.068], [9.86, 7.278, 17.186], [8.454, 4.942, 18.591], [3.329, 1.652, 9.618], [8.052, 7.342, 19.571], [3.162, 3.852, 12.802]]}, "run_times": ["melt and quench of 2 cells with the learned potential PET-MAD, 64 runs (160 atoms): 2,066 to 4,854 s each on 4 vCPUs (AMD EPYC, Intel Xeon).", "r²SCAN relaxation, 127 runs (160 atoms): 124 to 1,353 s each on 16 vCPUs (AMD EPYC, Intel Xeon).", "HSE06 single point, 4 runs (160 atoms): 469 to 1,361 s each on 16 vCPUs (AMD EPYC, Intel Xeon)."]}